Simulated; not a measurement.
{"formula": "Nb3WMn8", "space_group": "P3m1", "property": "electric field gradients and quadrupole couplings", "method": {"name": "r²SCAN", "program": "dft", "known_error": "In our tests on 74 crystals, none a known magnet or with a U, 83 quadrupole couplings lay typically 10% from the measured ones, but small ones can be far off, and in four salts with nearly degenerate d orbitals Fe's Mössbauer splittings were mostly 1.6 to 3 times too large."}, "notes": ["The gradients are for atoms at rest. Vzz is the tensor's principal value of largest size. A coupling is the size of eQVzz/h, for the isotope's tabulated quadrupole moment Q (Stone, IAEA, INDC(NDS)-0833, 2021). A site's number counts its element's sites in the structure's order.", "Spin–orbit coupling is left out, which can move the gradients at and beside W. In our tests it moved some heavy elements' by next to nothing, and Bi's in Bi₂Se₃ by over half.", "We haven't compared a gradient at W with measurement, so the known error doesn't cover it.", "The remaining notes are on the crystal's structure and ground state.", "A non-collinear magnetic order, of which none was calculated, may be lower.", "r²SCAN can give a metal moments that are too large, or that the real one lacks, and can choose the wrong order."], "caution": "Some of these results are doubtful; see the notes after them.", "values": {"sites": {"Nb1": {"Vzz_1e21_V_per_m2": 3.06, "asymmetry": 0.37, "Vzz_axis": "at right angles to c", "isotope": "93Nb", "quadrupole_coupling_size_MHz": 23.7, "highest_NQR_line_MHz": 3.9}, "Nb2": {"Vzz_1e21_V_per_m2": 3.65, "asymmetry": 0.84, "Vzz_axis": "at right angles to c", "isotope": "93Nb", "quadrupole_coupling_size_MHz": 28.2, "highest_NQR_line_MHz": 4.42}, "Nb3": {"Vzz_1e21_V_per_m2": 3.96, "asymmetry": 1.0, "isotope": "93Nb", "quadrupole_coupling_size_MHz": 30.7, "highest_NQR_line_MHz": 4.67}, "W": {"Vzz_1e21_V_per_m2": 8.76, "asymmetry": 0.72}, "Mn1": {"Vzz_1e21_V_per_m2": -3.11, "asymmetry": 0.41, "isotope": "55Mn", "quadrupole_coupling_size_MHz": 24.8, "highest_NQR_line_MHz": 7.22}, "Mn2": {"Vzz_1e21_V_per_m2": -3.05, "asymmetry": 0.35, "isotope": "55Mn", "quadrupole_coupling_size_MHz": 24.4, "highest_NQR_line_MHz": 7.14}, "Mn3": {"Vzz_1e21_V_per_m2": -1.0, "asymmetry": 0.86, "isotope": "55Mn", "quadrupole_coupling_size_MHz": 7.95, "highest_NQR_line_MHz": 2.15}, "Mn4": {"Vzz_1e21_V_per_m2": 0.74, "asymmetry": 0.67, "isotope": "55Mn", "quadrupole_coupling_size_MHz": 5.94, "highest_NQR_line_MHz": 1.66}}}, "structure": {"cell": {"a": 4.987, "c": 8.001}, "sites": [["Nb", "1a", 0, 0, 0], ["Nb", "1a", 0, 0, 0.3666], ["Nb", "1b", "1/3", "2/3", 0.5094], ["W", "1b", "1/3", "2/3", 0.8677], ["Mn", "1c", "2/3", "1/3", 0.4357], ["Mn", "1c", "2/3", "1/3", 0.9355], ["Mn", "3d", 0.4942, 0.5058, 0.1842], ["Mn", "3d", 0.8387, 0.1613, 0.6878]], "relaxed_in": "r²SCAN", "starting_structure": "a calculated one from the Alexandria database"}, "ground_state": {"method": "r²SCAN", "program": "dft", "energy_above_hull_meV_per_atom": 31, "magnetic_order": "antiferromagnetic"}, "notes_on_the_results": {"notes": ["By Löwdin's projections, Nb1's d orbitals hold 4.49 electrons, and dxy + dx²−y² − (dxz + dyz)/2 − dz² is +0.07, with z along the axis of Vzz; Nb2's d orbitals hold 4.50 electrons, and dxy + dx²−y² − (dxz + dyz)/2 − dz² is +0.08, with z along the axis of Vzz; Nb3's d orbitals hold 4.49 electrons, and dxy + dx²−y² − (dxz + dyz)/2 − dz² is +0.08, with z along the axis of Vzz. These counts move charge from anions to cations, so they compare only between sites with like neighbours, and to about 0.03 electron. A positive imbalance makes Vzz more positive, but uneven p orbitals, which aren't counted, often outweigh it.", "At W, Mn1, Mn2, Mn3 and Mn4, a coarser mesh of k-points may change the gradient by up to a quarter, or by 0.04 × 10²¹ V/m² where it is small.", "The gradients are those of the magnetic state, whose order, uneven filling of the orbitals or slight distortion can give a site a gradient or an asymmetry that the structure's symmetry forbids. Where it makes a site's atoms differ, the largest is given. Vzz runs from −1.00 to +0.66 at Mn3 and from −0.68 to +0.74 at Mn4. An NQR line leaves out the hyperfine field of that order, which would split it.", "Where the asymmetry is near 1, Vzz's sign and axis say little.", "The remaining notes are on the crystal's structure and ground state.", "In its magnetic order, a distortion strains the crystal by up to 1.2% and shifts atoms by up to 0.08 Å, which is averaged out in the structure that is given."]}, "run_times": {"this_property": ["r²SCAN single point with electric field gradients, 2 runs (24 atoms, spin-polarised): 2.5 min (240 k-points) and 8.2 min (540 k-points) on 16 vCPUs.", "r²SCAN single point (24 atoms, 240 k-points, spin-polarised): 2.8 min on 16 vCPUs (AMD EPYC).", "Together these used 3.6 vCPU-hours."]}}